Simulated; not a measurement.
{"formula": "Ag3F4", "space_group": "P6_3/m", "property": "magnetic ground state among collinear orders", "method": {"name": "r²SCAN", "program": "dft", "known_error": "On oxides and halides that come out as metals without a U in our tests, it told rightly whether a magnet has a net moment or is an antiferromagnet in 25 of 44, and gave moments to 32 of 38 that have no magnetic order. Its competing phases and elements may have used one too. Put on one zero, their energies agreed within 0.13 meV per atom in nine of ten, but about one magnetic run in fifty ended in another state."}, "notes": ["The moments are spins alone, and a site's is that within a sphere whose radius is about 0.4 of its atom's shortest bond.", "A label such as F1 counts that element's sites, in the structure's order.", "Without a U, r²SCAN can turn an insulating oxide or halide with moments into a metal.", "r²SCAN can give a metal moments that are too large, or that the real one lacks, and can choose the wrong order."], "caution": "Some of these results are doubtful; see the notes after them.", "values": {"magnetic_order": "ferromagnetic", "kind_of_order_is_decided_in_this_method": false, "net_moment_μB_per_formula_unit": 1.0, "magnetisation_T": 0.11, "site_moments_μB": {"Ag": 0.22, "F1": 0.11, "F2": 0.08}, "spin_polarisation_at_fermi_level_percent": -97, "whole_band_gap_of_the_insulating_spin_eV": 1.39, "list_of_orders": [{"order": "parallel spins", "energy_meV_per_magnetic_atom": 0}, {"order": "spins opposed in all of the Ag–Ag pairs at 3.24 Å and none at 4.43 Å", "energy_meV_per_magnetic_atom": 4.4}, {"order": "spins opposed in 2/3 of the Ag–Ag pairs at 3.24 Å and 1/3 at 4.43 Å", "energy_meV_per_magnetic_atom": 6.0}, {"order": "spins opposed in 2/3 of the Ag–Ag pairs at 3.24 Å and none at 4.43 Å (0.2 μB on only 2/3 of the Ag)", "energy_meV_per_magnetic_atom": 7.6}]}, "structure": {"cell": {"a": 7.331, "c": 4.608}, "sites": [["Ag", "6h", 0.0334, 0.3642, 0.25], ["F", "2c", "1/3", "2/3", 0.25], ["F", "6h", 0.3361, 0.2719, 0.25]], "relaxed_in": "r²SCAN", "starting_structure": "a calculated one from the Open Quantum Materials Database"}, "ground_state": {"method": "r²SCAN", "program": "dft", "energy_above_hull_meV_per_atom": 27}, "notes_on_the_results": {"notes": ["By their coarse meshes of k-points, the list's energies can be several meV off.", "The polarisation is averaged over about 0.1 eV, and is negative since it favours the minority spin.", "The crystal lies 27 meV per atom above another structure of this formula, one built by analogy with a form of ErAg₅F₈, in space group I-42d.", "The magnetic order is undecided, since the lowest states are too close to rank with confidence. One of them has opposed spins and no net moment, and the values are for another. The pairs that F bridges at over 140° are Ag–F–Ag at 4.61 Å (162°).", "This is the lowest state found from 11 collinear starts. The list's distances and energies, per Ag, are from rougher runs with fewer k-points, on the structure relaxed from parallel spins. With the full k-points, and relaxed only where that promised a gain, the best other state lies 3.4 meV per Ag higher. The list leaves out further states, from +9.3 up.", "It is a half-metal, with its gap in the majority spin."]}}